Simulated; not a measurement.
{"formula": "KBiCdCl6", "space_group": "P-31c", "property": "electric field gradients and quadrupole couplings", "method": {"name": "r²SCAN+rVV10", "program": "dft", "known_error": "In our tests on 74 crystals, 83 quadrupole couplings of various elements lay typically 10% from the measured ones, and within 25% four times in five, though small ones can be far off."}, "notes": ["The gradients are for atoms at rest. Vzz is the tensor's principal value of largest size. A coupling is the size of eQVzz/h, for the isotope's tabulated quadrupole moment Q (Stone, IAEA, INDC(NDS)-0833, 2021, and for Bi arXiv:2503.19488). The gradients are calculated with harder PAW data than usual, which can change the gradients at elements other than Bi by about a tenth.", "Spin–orbit coupling is left out, which can move the gradients at and beside Bi. In our tests it moved some heavy elements' by next to nothing, and Bi's in Bi₂Se₃ by over half.", "The remaining notes are on the crystal's structure and ground state.", "Without spin–orbit coupling, the gap in r²SCAN+rVV10 of a compound of Pb, Bi or Po can be far wider than the real one, as it is in PbTe and Bi₂Te₃.", "With spin–orbit coupling a gap in r²SCAN+rVV10 is usually too narrow, so it needn't be nearer the real one than the gap without."], "values": {"sites": {"K": {"Vzz_1e21_V_per_m2": -0.064, "asymmetry": 0.0, "isotope": "39K", "quadrupole_coupling_size_MHz": 0.094, "highest_NQR_line_MHz": 0.047}, "Bi": {"Vzz_1e21_V_per_m2": 2.42, "asymmetry": 0.0, "Vzz_axis": "along c", "isotope": "209Bi", "quadrupole_coupling_size_MHz": 24.7, "highest_NQR_line_MHz": 4.12}, "Cd": {"Vzz_1e21_V_per_m2": 0.159, "asymmetry": 0.0}, "Cl": {"Vzz_1e21_V_per_m2": -8.42, "asymmetry": 0.67, "isotope": "35Cl", "quadrupole_coupling_size_MHz": 16.6, "highest_NQR_line_MHz": 8.91}}}, "structure": {"cell": {"a": 6.936, "c": 13.066}, "sites": [["K", "2b", 0, 0, 0], ["Bi", "2c", "1/3", "2/3", 0.25], ["Cd", "2d", "2/3", "1/3", 0.25], ["Cl", "12i", 0.0097, 0.3728, 0.6334]], "relaxed_in": "r²SCAN+rVV10", "starting_structure": "a calculated one from the Alexandria database"}, "ground_state": {"method": "r²SCAN+rVV10", "program": "dft", "energy_above_hull_meV_per_atom": 20, "magnetic_order": "none"}, "notes_on_the_results": {"notes": ["By Löwdin's projections, Bi's p orbital along the axis of Vzz holds 0.59 electrons, and the two across it 0.61 each on average. These counts move charge from anions to cations, so they compare only between sites with like neighbours, and to about 0.03 electron. In our tests an imbalance of under 0.2 electron followed the gradient poorly."]}, "run_times": {"this_property": ["r²SCAN+rVV10 single point with electric field gradients (18 atoms, 75 k-points, 800 eV cutoff): 54 s on 4 vCPUs (Intel Xeon).", "r²SCAN+rVV10 single point (18 atoms, 75 k-points): 31 s on 4 vCPUs (Intel Xeon).", "Together these used 5.7 vCPU-minutes."]}}